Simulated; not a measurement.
{"material": "amorphous Ga₅₅Zn₄₅ oxide", "family": "amorphous oxide semiconductors", "design": {"base": "Ga", "second": "Zn", "second_percent": 45, "third": null, "third_percent": 0, "fourth": null, "fourth_percent": 0}, "nominal_atomic_percent": {"Ga": 24.18, "O": 56.04, "Zn": 19.78}, "method": "The learned potential PET-MAD-S 1.6 cooled 6 melts of about 99 atoms (starting temperature 2600 to 3100 K) at 57 to 69 K/ps, with its pressure corrected to DFT's, to 45% of their starting temperature, and then to 300 K in a few ps. r²SCAN+rVV10 then relaxed each glass's atoms and volume at 0 K. Springs kept the hot anions from pairing. So fast a quench leaves more disorder than a real glass has, and the composition may really crystallise or unmix. VASP then calculated the cells in r²SCAN+rVV10 at one k-point, without spin. A cell counts as relaxed if no force is over 0.15 eV/Å. A learned potential proposes how the ions follow a strain or a field, and directions in which it slides are pinned. That can leave one cell's modulus a fifth too high. The moduli are Voigt's averages, an upper bound. Neighbours are counted within 1.32 times the cation's usual distance to its three nearest anions, and their means are over the cations. The mean bond length averages each kind of bond's median. The formation energy is from the elements' crystals and molecules, whose runs had their own cutoff and k-meshes, with no correction. The electrons' responses are plain r²SCAN's. ε∞ is from our DFT code, by perturbation theory on a 3×3×3 mesh, with the cells as VASP had relaxed them. The ions' part of κ is VASP's, with Born charges from a finite field at one k-point. The spectrum is VASP's, of independent electrons on a 3×3×3 mesh, with the empty bands raised by HSE06's shift. Tauc's line is fitted where α is 30,000 to 200,000 per cm, and no gap is given where it ends well below the cells' lowest transitions. The index is at 633 nm, from our DFT code's ε∞, with that spectrum's dispersion.", "check_against_measurements": {"summary": "Against measurements on dense films and bulk glasses of oxides and oxynitrides, this method's mean error, and its root-mean-square error in a change, were: density 1% low and 5% (45 cases); Young's modulus 18% low and 21% (29 cases); index 1% high and 3% (34 cases); dielectric constant κ 3% low and 37% (76 cases); Tauc gap 13% low and 23% (31 cases, and 1 with no value). Over amorphous materials of all sorts, they were 1% high and 2% for 50 bond lengths, and 1% high and 13% for 53 coordination numbers. No formation energy or thermal conductivity was compared. Those cases had ε∞ from VASP's finite field at one k-point, so the index and κ with our DFT code's ε∞ haven't been compared with measurements.", "properties": {"density": {"bar": "met", "least_change_taken_as_resolved": "12%"}, "Young's modulus": {"bar": "missed, with an error in a change of 21% (23% among films), against a bar of 11% and 64% for predicting no change", "least_change_taken_as_resolved": "26%"}, "refractive index": {"bar": "missed, with an error in a change of 4.1% among films, against a bar of 3.5% and 19% for predicting no change", "least_change_taken_as_resolved": "7%"}, "dielectric constant κ": {"bar": "missed, with an error in a change of 37% (45% among films), against a bar of 15% and 90% for predicting no change", "least_change_taken_as_resolved": "57%"}, "mean bond length": {"bar": "missed, with an error in a change of 2.7% among films, against a bar of 2% and 22% for predicting no change", "least_change_taken_as_resolved": "4%"}, "mean coordination number": {"bar": "missed, with an error in a change of 13% (15% among films), against a bar of 10% and 69% for predicting no change", "least_change_taken_as_resolved": "17%"}}}, "density_g_per_cm3": {"mean": 5.335, "standard_error": 0.069, "cells": 6}, "youngs_modulus_gpa": {"mean": 101.256, "standard_error": 2.038, "cells": 6}, "refractive_index": {"mean": 1.982, "standard_error": 0.017, "cells": 4}, "static_dielectric_constant": {"mean": 13.227, "standard_error": 0.866, "cells": 4}, "mean_coordination": {"mean": 4.378, "standard_error": 0.032, "cells": 6}, "mean_bond_length_angstrom": {"mean": 1.928, "standard_error": 0.003, "cells": 6}, "formation_energy_ev_per_atom": {"mean": -1.826, "standard_error": 0.004, "cells": 6}, "reuss_lower_bound_on_youngs_modulus_gpa": 94.347, "neighbours": {"Ga": {"O": {"number": 4.451, "median_distance_angstrom": 1.881}}, "O": {"Ga": {"number": 1.919, "median_distance_angstrom": 1.881}, "Zn": {"number": 1.515, "median_distance_angstrom": 1.987}}, "Zn": {"O": {"number": 4.288, "median_distance_angstrom": 1.987}}}, "notes_on_the_results": {"remarks": ["HSE06's highest filled and lowest empty levels at Γ, which may be a defect's, lie 3.07, 2.92, 3.00, 3.05 eV apart in the cells. It puts the six levels on each side of the gap 1.30 eV further apart, on average, than r²SCAN does.", "No Tauc gap is given, since the fitted line ends below the cells' lowest transitions.", "The cells' own indices are 2.002, 2.020, 1.948, 1.958, and those cells' mean density is 5.374 g/cm³."]}, "run_times": ["r²SCAN response to a field in our DFT code, 4 runs (98 to 100 atoms): 24 to 26 s each on one H100."]}